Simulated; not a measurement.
{"material": "In₀.₂₅Al₀.₇₅N/In₀.₁₂₅Al₀.₂₅Ga₀.₆₂₅N on GaN(0001)", "family": "junctions of wurtzite nitrides and oxides", "design": {"substrate": "GaN", "face": "0001", "first": "In0.25Al0.75N", "second": "In0.125Al0.25Ga0.625N"}, "junction": "In₀.₂₅Al₀.₇₅N/In₀.₁₂₅Al₀.₂₅Ga₀.₆₂₅N on GaN(0001)", "substrate": "GaN", "face": "0001", "method": "VASP. Each layer is strained to the substrate's lattice and relaxed in r²SCAN+rVV10. Its band edges are HSE06's, plus the shift that spin–orbit coupling gives the valence edge in r²SCAN. A superlattice of the two, relaxed in r²SCAN, lines them up. An alloy's conduction edge is the centre of its lowest unfolded valley.", "check_against_measurements": {"summary": "Against ten measured wurtzite junctions, all with GaN or ZnO as one side, changes in the barrier for holes were worse than predicting none. That comes from ScAlN on GaN, which missed a second-hand value (Jin et al., 2020, as quoted by Lonergan et al., 2026) by 0.79 eV. Our DFT code gives the same barrier within 0.01, and the cause is unchecked. Scandium was left out of these rules after that was seen. The other nine missed by 0.07 on average, where their measured barriers average only 0.11 and none is over 0.25, so they miss the bar too. Of four barriers for electrons, two came out at about half the measured value, and one at over twice it. Larger barriers are unchecked, and the gaps weren't scored.", "properties": {"barrier for electrons": {"bar": "missed, with only four measured junctions against the six needed, which were 0.18 eV off on barriers that average 0.33", "least_change_taken_as_resolved": "0.35 eV"}, "barrier for holes": {"bar": "missed, with an error in a change of 0.25 eV, or 0.09 without one junction with scandium, where predicting no change has 0.17 and the bar is half of that", "least_change_taken_as_resolved": "0.35 eV"}}, "failed": {"barrier for holes, counting one junction with scandium, which was then left out of the family": "an error in a change of 0.25 eV, against a bar of 0.09 and 0.17 for predicting no change"}}, "limits": "The atoms are at rest and the interfaces abrupt. Each layer is taken as coherent and uniform, whether or not it could be grown so. This method's gaps are mostly too small, by up to about 0.3 eV in cubic III–V compounds, 0.5 in cubic II–VI ones and 0.9 in ZnO, so it can close a narrow gap that is really open. On this polar face the layers' polarisation gives them fields. The barriers are the steps at the interfaces, without those. An alloy's small cell can split its top valence bands without any strain, which lifts its valence edge. The small cell also mixes the valleys, so the conduction edge can lie 0.3 eV above the cell's lowest level, and is then uncertain by about 0.1. The line-up is the mean over two cuts of the alloy's cell, of which the first is shown.", "definition": "A barrier is the step in energy that a carrier meets in passing from the first layer into the second, as the mean of the superlattice's two interfaces. For electrons it is the second layer's conduction edge less the first's, and for holes the first layer's valence edge less the second's.", "barriers_eV": {"HSE06": {"electrons": -0.201, "holes": -0.165}, "HSE06 with spin–orbit coupling": {"electrons": -0.201, "holes": -0.166}}, "alignment_as_calculated": "of type I, with both carriers in the second layer, though its smaller barrier is near enough to zero for the method's error to change the type", "fields_along_0001_in_the_superlattices_layers_MV_per_cm": [1.3, -0.7], "first_layer": {"material": "In0.25Al0.75N", "cell": "one special quasirandom structure of 32 atoms", "unstrained_a_by_Vegards_law_A": 3.212, "mean_strain_in_plane_percent": -0.93, "strain_along_growth_axis_percent": 0.93, "mean_tensile_stress_in_plane_GPa": -3.3, "mean_bond_lengths_A": {"Al–N": 1.905, "In–N": 2.1}, "band_gap_eV": {"HSE06": 3.567, "HSE06 with spin–orbit coupling": 3.569}, "HSE06_valleys_above_conduction_edge_eV": {"Γ": [0.0], "U": [1.8, 1.79, 1.79], "K": [2.21], "M": [2.65, 2.62, 2.6]}, "r2SCAN_splitting_of_top_two_valence_bands_by_strain_and_the_cells_low_symmetry_eV": 0.212, "structure_before_relaxing": {"cell_A": [[6.364, 0.0, 0.0], [-3.182, 5.511, 0.0], [0.0, 0.0, 10.37]], "symbols": ["In", "N", "Al", "N", "Al", "N", "Al", "N", "Al", "N", "In", "N", "Al", "N", "Al", "N", "Al", "N", "Al", "N", "In", "N", "Al", "N", "Al", "N", "Al", "N", "In", "N", "Al", "N"], "positions_A": [[0.0, 1.837, 1.296], [0.0, 1.837, 3.241], [1.591, 0.919, 3.889], [1.591, 0.919, 0.648], [0.0, 1.837, 6.481], [0.0, 1.837, 8.426], [1.591, 0.919, 9.074], [1.591, 0.919, 5.833], [-1.591, 4.593, 1.296], [-1.591, 4.593, 3.241], [0.0, 3.674, 3.889], [0.0, 3.674, 0.648], [-1.591, 4.593, 6.481], [-1.591, 4.593, 8.426], [0.0, 3.674, 9.074], [0.0, 3.674, 5.833], [3.182, 1.837, 1.296], [3.182, 1.837, 3.241], [4.773, 0.919, 3.889], [4.773, 0.919, 0.648], [3.182, 1.837, 6.481], [3.182, 1.837, 8.426], [4.773, 0.919, 9.074], [4.773, 0.919, 5.833], [1.591, 4.593, 1.296], [1.591, 4.593, 3.241], [3.182, 3.674, 3.889], [3.182, 3.674, 0.648], [1.591, 4.593, 6.481], [1.591, 4.593, 8.426], [3.182, 3.674, 9.074], [3.182, 3.674, 5.833]]}, "structure_after_relaxing": {"cell_A": [[6.364, 0.0, 0.0], [-3.182, 5.511, 0.0], [0.0, 0.0, 10.408]], "symbols": ["In", "N", "Al", "N", "Al", "N", "Al", "N", "Al", "N", "In", "N", "Al", "N", "Al", "N", "Al", "N", "Al", "N", "In", "N", "Al", "N", "Al", "N", "Al", "N", "In", "N", "Al", "N"], "positions_A": [[0.014, 1.835, 1.274], [0.015, 1.711, 3.361], [1.579, 0.891, 3.894], [1.717, 0.845, 0.571], [-0.004, 1.798, 6.531], [-0.014, 1.81, 8.501], [1.592, 0.897, 9.108], [1.482, 0.834, 5.826], [-1.594, 4.614, 1.245], [-1.696, 4.683, 3.125], [-0.018, 3.708, 3.943], [-0.018, 3.819, 0.591], [-1.616, 4.593, 6.532], [-1.632, 4.587, 8.469], [-0.03, 3.68, 9.098], [-0.114, 3.601, 6.071], [3.171, 1.817, 1.283], [3.17, 1.826, 3.239], [4.784, 0.911, 3.844], [4.645, 0.863, 0.628], [3.193, 1.857, 6.5], [3.18, 1.849, 8.637], [4.755, 0.915, 9.172], [4.905, 0.982, 5.718], [1.582, 4.607, 1.238], [1.694, 4.664, 3.147], [3.198, 3.702, 3.767], [3.186, 3.665, 0.696], [1.656, 4.598, 6.568], [1.603, 4.586, 8.69], [3.189, 3.671, 9.203], [3.339, 3.761, 5.649]]}}, "second_layer": {"material": "In0.125Al0.25Ga0.625N", "cell": "one special quasirandom structure of 32 atoms", "unstrained_a_by_Vegards_law_A": 3.207, "mean_strain_in_plane_percent": -0.78, "strain_along_growth_axis_percent": 0.59, "mean_tensile_stress_in_plane_GPa": -3.2, "mean_bond_lengths_A": {"Al–N": 1.894, "Ga–N": 1.951, "In–N": 2.094}, "band_gap_eV": {"HSE06": 3.202, "HSE06 with spin–orbit coupling": 3.202}, "HSE06_valleys_above_conduction_edge_eV": {"Γ": [0.0], "U": [2.08, 2.09, 2.11], "K": [2.83], "M": [3.12, 3.05, 3.11]}, "r2SCAN_splitting_of_top_two_valence_bands_by_strain_and_the_cells_low_symmetry_eV": 0.079, "structure_before_relaxing": {"cell_A": [[6.364, 0.0, 0.0], [-3.182, 5.511, 0.0], [0.0, 0.0, 10.439]], "symbols": ["In", "N", "Al", "N", "Ga", "N", "Ga", "N", "Al", "N", "In", "N", "Ga", "N", "Ga", "N", "Ga", "N", "Ga", "N", "Ga", "N", "Al", "N", "Ga", "N", "Ga", "N", "Ga", "N", "Al", "N"], "positions_A": [[0.0, 1.837, 1.305], [0.0, 1.837, 3.262], [1.591, 0.919, 3.915], [1.591, 0.919, 0.652], [0.0, 1.837, 6.524], [0.0, 1.837, 8.482], [1.591, 0.919, 9.134], [1.591, 0.919, 5.872], [-1.591, 4.593, 1.305], [-1.591, 4.593, 3.262], [0.0, 3.674, 3.915], [0.0, 3.674, 0.652], [-1.591, 4.593, 6.524], [-1.591, 4.593, 8.482], [0.0, 3.674, 9.134], [0.0, 3.674, 5.872], [3.182, 1.837, 1.305], [3.182, 1.837, 3.262], [4.773, 0.919, 3.915], [4.773, 0.919, 0.652], [3.182, 1.837, 6.524], [3.182, 1.837, 8.482], [4.773, 0.919, 9.134], [4.773, 0.919, 5.872], [1.591, 4.593, 1.305], [1.591, 4.593, 3.262], [3.182, 3.674, 3.915], [3.182, 3.674, 0.652], [1.591, 4.593, 6.524], [1.591, 4.593, 8.482], [3.182, 3.674, 9.134], [3.182, 3.674, 5.872]]}, "structure_after_relaxing": {"cell_A": [[6.364, 0.0, 0.0], [-3.182, 5.511, 0.0], [0.0, 0.0, 10.451]], "symbols": ["In", "N", "Al", "N", "Ga", "N", "Ga", "N", "Al", "N", "In", "N", "Ga", "N", "Ga", "N", "Ga", "N", "Ga", "N", "Ga", "N", "Al", "N", "Ga", "N", "Ga", "N", "Ga", "N", "Al", "N"], "positions_A": [[-0.01, 1.82, 1.301], [0.032, 1.721, 3.407], [1.595, 0.9, 3.931], [1.687, 0.834, 0.6], [0.012, 1.804, 6.57], [-0.03, 1.805, 8.537], [1.612, 0.913, 9.127], [1.606, 0.9, 5.849], [-1.603, 4.608, 1.256], [-1.681, 4.697, 3.156], [-0.005, 3.718, 3.97], [-0.042, 3.799, 0.622], [-1.612, 4.595, 6.577], [-1.645, 4.574, 8.515], [-0.007, 3.689, 9.12], [0.007, 3.673, 6.083], [3.18, 1.83, 1.286], [3.147, 1.816, 3.279], [4.764, 0.908, 3.952], [4.664, 0.878, 0.522], [3.18, 1.839, 6.534], [3.213, 1.868, 8.498], [4.752, 0.914, 9.107], [4.769, 0.902, 5.913], [1.599, 4.61, 1.233], [1.686, 4.658, 3.178], [3.19, 3.691, 3.88], [3.22, 3.683, 0.608], [1.621, 4.589, 6.599], [1.642, 4.607, 8.551], [3.185, 3.666, 9.151], [3.185, 3.674, 5.857]]}}, "superlattice_before_relaxing": {"cell_A": [[6.364, 0.0, 0.0], [-3.182, 5.511, 0.0], [0.0, 0.0, 31.289]], "symbols": ["In", "N", "Al", "N", "Al", "N", "Al", "N", "Al", "N", "In", "N", "Al", "N", "Al", "N", "Al", "N", "Al", "N", "In", "N", "Al", "N", "Al", "N", "Al", "N", "In", "N", "Al", "N", "In", "N", "Al", "N", "Al", "N", "In", "N", "Al", "N", "Al", "N", "Al", "N", "Al", "N", "In", "N", "Al", "N", "Ga", "N", "Ga", "N", "Al", "N", "In", "N", "Ga", "N", "Ga", "N", "Ga", "N", "Ga", "N", "Ga", "N", "Al", "N", "Ga", "N", "Ga", "N", "Ga", "N", "Al", "N", "In", "N", "Al", "N", "Al", "N", "In", "N", "Ga", "N", "Ga", "N", "Ga", "N", "Ga", "N"], "positions_A": [[0.014, 1.835, 1.274], [0.015, 1.711, 3.361], [1.579, 0.891, 3.894], [1.717, 0.845, 0.571], [-0.004, 1.798, 6.531], [-0.014, 1.81, 8.501], [1.592, 0.897, 9.108], [1.482, 0.834, 5.826], [-1.594, 4.614, 1.245], [-1.696, 4.683, 3.125], [-0.018, 3.708, 3.943], [-0.018, 3.819, 0.591], [-1.616, 4.593, 6.532], [-1.632, 4.587, 8.469], [-0.03, 3.68, 9.098], [-0.114, 3.601, 6.071], [3.171, 1.817, 1.283], [3.17, 1.826, 3.239], [4.784, 0.911, 3.844], [4.645, 0.863, 0.628], [3.193, 1.857, 6.5], [3.18, 1.849, 8.637], [4.755, 0.915, 9.172], [4.905, 0.982, 5.718], [1.582, 4.607, 1.238], [1.694, 4.664, 3.147], [3.198, 3.702, 3.767], [3.186, 3.665, 0.696], [1.656, 4.598, 6.568], [1.603, 4.586, 8.69], [3.189, 3.671, 9.203], [3.339, 3.761, 5.649], [0.014, 1.835, 11.682], [0.015, 1.711, 13.769], [1.579, 0.891, 14.302], [1.717, 0.845, 10.98], [-1.594, 4.614, 11.653], [-1.696, 4.683, 13.533], [-0.018, 3.708, 14.351], [-0.018, 3.819, 10.999], [3.171, 1.817, 11.691], [3.17, 1.826, 13.647], [4.784, 0.911, 14.252], [4.645, 0.863, 11.036], [1.582, 4.607, 11.646], [1.694, 4.664, 13.555], [3.198, 3.702, 14.175], [3.186, 3.665, 11.104], [-0.01, 1.82, 16.913], [0.032, 1.721, 19.019], [1.595, 0.9, 19.543], [1.687, 0.834, 16.212], [0.012, 1.804, 22.182], [-0.03, 1.805, 24.149], [1.612, 0.913, 24.739], [1.606, 0.9, 21.461], [-1.603, 4.608, 16.868], [-1.681, 4.697, 18.768], [-0.005, 3.718, 19.582], [-0.042, 3.799, 16.234], [-1.612, 4.595, 22.189], [-1.645, 4.574, 24.127], [-0.007, 3.689, 24.732], [0.007, 3.673, 21.695], [3.18, 1.83, 16.898], [3.147, 1.816, 18.891], [4.764, 0.908, 19.564], [4.664, 0.878, 16.134], [3.18, 1.839, 22.146], [3.213, 1.868, 24.11], [4.752, 0.914, 24.719], [4.769, 0.902, 21.525], [1.599, 4.61, 16.845], [1.686, 4.658, 18.79], [3.19, 3.691, 19.492], [3.22, 3.683, 16.22], [1.621, 4.589, 22.211], [1.642, 4.607, 24.163], [3.185, 3.666, 24.763], [3.185, 3.674, 21.469], [-0.01, 1.82, 27.364], [0.032, 1.721, 29.47], [1.595, 0.9, 29.994], [1.687, 0.834, 26.664], [-1.603, 4.608, 27.319], [-1.681, 4.697, 29.219], [-0.005, 3.718, 30.033], [-0.042, 3.799, 26.685], [3.18, 1.83, 27.349], [3.147, 1.816, 29.342], [4.764, 0.908, 30.016], [4.664, 0.878, 26.585], [1.599, 4.61, 27.296], [1.686, 4.658, 29.241], [3.19, 3.691, 29.943], [3.22, 3.683, 26.672]]}, "superlattice_after_relaxing": {"cell_A": [[6.364, 0.0, 0.0], [-3.182, 5.511, 0.0], [0.0, 0.0, 31.289]], "symbols": ["In", "N", "Al", "N", "Al", "N", "Al", "N", "Al", "N", "In", "N", "Al", "N", "Al", "N", "Al", "N", "Al", "N", "In", "N", "Al", "N", "Al", "N", "Al", "N", "In", "N", "Al", "N", "In", "N", "Al", "N", "Al", "N", "In", "N", "Al", "N", "Al", "N", "Al", "N", "Al", "N", "In", "N", "Al", "N", "Ga", "N", "Ga", "N", "Al", "N", "In", "N", "Ga", "N", "Ga", "N", "Ga", "N", "Ga", "N", "Ga", "N", "Al", "N", "Ga", "N", "Ga", "N", "Ga", "N", "Al", "N", "In", "N", "Al", "N", "Al", "N", "In", "N", "Ga", "N", "Ga", "N", "Ga", "N", "Ga", "N"], "positions_A": [[0.04, 1.785, 1.263], [0.028, 1.717, 3.364], [1.586, 0.908, 3.917], [1.766, 0.83, 0.539], [0.002, 1.812, 6.541], [-0.014, 1.816, 8.507], [1.586, 0.899, 9.121], [1.486, 0.843, 5.841], [-1.589, 4.626, 1.289], [-1.705, 4.704, 3.159], [-0.008, 3.718, 3.925], [0.02, 3.828, 0.832], [-1.606, 4.599, 6.543], [-1.629, 4.591, 8.476], [-0.031, 3.681, 9.11], [-0.109, 3.609, 6.063], [3.189, 1.82, 1.284], [3.183, 1.839, 3.247], [4.802, 0.932, 3.871], [4.645, 0.838, 0.63], [3.196, 1.858, 6.525], [3.177, 1.848, 8.654], [4.758, 0.918, 9.177], [4.91, 0.997, 5.738], [1.627, 4.615, 1.319], [1.73, 4.685, 3.204], [3.214, 3.709, 3.813], [3.199, 3.673, 0.673], [1.654, 4.607, 6.573], [1.599, 4.589, 8.695], [3.188, 3.675, 9.2], [3.345, 3.761, 5.684], [0.001, 1.831, 11.718], [-0.011, 1.699, 13.828], [1.607, 0.888, 14.259], [1.701, 0.844, 10.994], [-1.611, 4.605, 11.655], [-1.729, 4.665, 13.536], [-0.017, 3.733, 14.327], [-0.026, 3.811, 11.011], [3.166, 1.825, 11.67], [3.161, 1.838, 13.603], [4.728, 0.89, 14.238], [4.643, 0.863, 11.036], [1.583, 4.602, 11.634], [1.699, 4.656, 13.532], [3.171, 3.682, 14.206], [3.181, 3.666, 11.087], [-0.013, 1.743, 16.891], [0.021, 1.713, 19.006], [1.581, 0.906, 19.544], [1.694, 0.79, 16.134], [0.006, 1.812, 22.164], [-0.031, 1.81, 24.133], [1.608, 0.916, 24.722], [1.601, 0.905, 21.457], [-1.632, 4.601, 16.894], [-1.717, 4.708, 18.783], [-0.024, 3.716, 19.535], [-0.051, 3.773, 16.437], [-1.612, 4.596, 22.172], [-1.642, 4.577, 24.111], [-0.006, 3.689, 24.715], [0.001, 3.675, 21.662], [3.162, 1.815, 16.859], [3.131, 1.815, 18.869], [4.752, 0.916, 19.56], [4.635, 0.834, 16.111], [3.175, 1.839, 22.142], [3.212, 1.869, 24.103], [4.754, 0.916, 24.701], [4.762, 0.907, 21.518], [1.612, 4.594, 16.885], [1.69, 4.664, 18.816], [3.177, 3.683, 19.503], [3.211, 3.676, 16.161], [1.611, 4.59, 22.188], [1.639, 4.61, 24.143], [3.184, 3.671, 24.734], [3.181, 3.671, 21.471], [-0.007, 1.823, 27.367], [0.038, 1.73, 29.494], [1.63, 0.899, 29.947], [1.686, 0.839, 26.649], [-1.603, 4.609, 27.288], [-1.685, 4.697, 29.184], [0.0, 3.752, 30.0], [-0.037, 3.797, 26.673], [3.186, 1.842, 27.31], [3.155, 1.838, 29.291], [4.743, 0.908, 29.977], [4.674, 0.882, 26.569], [1.607, 4.61, 27.267], [1.704, 4.661, 29.212], [3.197, 3.694, 29.943], [3.223, 3.69, 26.637]]}, "run_times": ["r²SCAN+rVV10 relaxation of a strained layer in VASP, 2 runs (32 atoms): 1,303 to 2,379 s each on 16 vCPUs (AMD EPYC, Intel Xeon).", "r²SCAN and HSE06 levels of a strained layer in VASP, 2 runs (32 atoms): 1,632 to 2,632 s each on 16 vCPUs (AMD EPYC).", "r²SCAN levels of a strained layer, without and with spin–orbit coupling, in VASP, 2 runs (32 atoms): 595 to 1,219 s each on 16 vCPUs (AMD EPYC).", "r²SCAN relaxation of the superlattice in VASP, 2 runs (96 atoms): 1,580 to 2,355 s each on 60 vCPUs (AMD EPYC)."]}